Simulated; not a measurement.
{"material": "amorphous Hf₃₈Zr₂₉La₂₁Al₁₂ oxide", "nominal_atomic_percent": {"Al": 4.23, "Hf": 13.4, "La": 7.41, "O": 64.73, "Zr": 10.23}, "how_its_cells_were_made": "The learned potential PET-MAD-S 1.6 cooled 6 melts of about 101 atoms (starting temperature 4300 to 4500 K) at 94 to 99 K/ps, with its pressure corrected to DFT's, to 45% of their starting temperature, and then to 300 K in a few ps. VASP, in r²SCAN+rVV10 without spin, then relaxed each glass's atoms and volume at 0 K. Springs kept the hot anions from pairing. So fast a quench leaves more disorder than a real glass has, and the composition may really crystallise or unmix.", "cell": "Number 3 of 6. One cell's values scatter about the glass's.", "atoms_in_the_cell": {"Al": 4, "Hf": 13, "La": 8, "O": 66, "Zr": 11}, "structure": {"method": "A learned potential's quench, last relaxed in r²SCAN+rVV10 by our DFT code.", "cubic_cell_side_angstrom": 11.131, "positions_angstrom": {"Al": [[8.04, 5.51, 0.8], [7.35, 0.26, 4.24], [4.51, 5.95, 4.79], [10.91, 8.55, 6.07]], "Hf": [[2.71, 7.26, 7.62], [4.5, 9.35, 5.3], [6.77, 3.19, 5.07], [5.42, 6.91, 10.13], [10.2, 2.08, 9.29], [7.4, 4.62, 8.72], [7.85, 1.22, 7.56], [1.67, 9.31, 3.05], [6.08, 1.83, 10.31], [1.97, 4.75, 10.47], [2.4, 9.19, 10.83], [1.42, 10.44, 7.88], [10.86, 7.46, 10.92]], "La": [[1.55, 4.76, 4.32], [4.46, 3.87, 7.71], [9.36, 8.83, 2.53], [4.76, 3.53, 1.83], [10.59, 0.64, 5.0], [5.09, 10.16, 8.33], [3.36, 1.28, 4.66], [8.55, 9.1, 9.02]], "O": [[7.15, 1.24, 5.7], [8.71, 10.25, 4.47], [0.39, 2.81, 5.34], [3.09, 8.91, 1.53], [4.39, 1.64, 0.31], [1.93, 2.9, 0.2], [6.89, 0.37, 9.19], [10.56, 1.78, 0.14], [1.79, 7.19, 11.12], [7.28, 8.69, 1.79], [7.85, 10.3, 7.1], [5.4, 2.42, 3.8], [2.0, 7.34, 3.34], [10.48, 5.73, 3.5], [6.37, 8.53, 9.64], [9.64, 0.03, 1.74], [2.65, 2.69, 2.87], [9.48, 6.59, 1.15], [3.23, 10.09, 4.01], [2.56, 3.31, 8.96], [2.94, 9.2, 6.97], [9.63, 0.1, 9.51], [0.46, 9.05, 1.31], [1.13, 0.33, 3.25], [5.57, 4.75, 5.45], [4.64, 11.11, 6.19], [1.8, 5.77, 8.64], [3.3, 6.2, 6.06], [10.81, 2.92, 2.51], [0.82, 7.63, 7.16], [8.81, 5.34, 7.46], [1.55, 5.13, 1.71], [6.23, 10.01, 4.33], [4.98, 7.23, 1.0], [8.34, 4.22, 4.63], [5.67, 5.8, 8.4], [3.74, 5.27, 0.04], [9.31, 7.82, 6.27], [6.77, 3.14, 7.22], [7.06, 1.95, 0.92], [3.88, 5.35, 3.22], [7.92, 7.3, 4.16], [8.92, 4.0, 0.97], [1.68, 0.69, 6.41], [10.08, 7.24, 9.13], [1.65, 0.16, 0.39], [4.99, 7.55, 4.2], [1.0, 1.15, 8.83], [8.3, 2.74, 9.27], [9.5, 9.02, 11.11], [0.69, 9.33, 9.73], [4.52, 1.53, 8.82], [8.18, 1.63, 3.48], [11.11, 5.32, 10.74], [9.77, 1.57, 7.25], [5.88, 3.7, 9.87], [3.01, 10.57, 9.41], [2.86, 3.28, 6.09], [0.13, 9.06, 4.42], [10.86, 10.07, 6.93], [5.86, 8.49, 6.61], [7.41, 5.92, 10.36], [3.69, 7.94, 9.4], [11.08, 3.72, 8.4], [11.08, 5.51, 6.01], [6.79, 5.46, 2.01]], "Zr": [[6.29, 7.32, 2.61], [9.24, 5.85, 5.12], [1.24, 2.61, 7.1], [10.67, 4.85, 1.69], [2.87, 1.52, 10.04], [10.7, 10.73, 0.04], [3.03, 6.72, 1.71], [7.59, 8.87, 5.64], [10.83, 5.75, 7.97], [1.22, 1.8, 1.81], [8.88, 1.99, 1.66]]}}, "density": {"method": "The volume that VASP's r²SCAN+rVV10 gave after the learned potential's quench.", "known_error": "It was 4% from the measured density (root mean square) in 45 oxide glasses and dense films.", "g_per_cm3": 6.74}, "thermal_conductivity": {"method": "Calculated by the harmonic theory of Allen and Feldman, in r²SCAN+rVV10 without spin, by our plane-wave PAW DFT code. That relaxed the cell's atoms again at its volume, to 0.003 eV/Å, and found its force constants by perturbation theory, at 500 eV and Γ. They were interpolated to 4×4×4 wavevectors, with the long-ranged forces of the Born charges. A mode's diffusivity sums its couplings to the others by the heat flux, and we gave that sum's delta function a Gaussian's standard deviation of 1.1 meV, which is four spacings of the lower half of the modes. The modes have Bose–Einstein statistics, and the structure is frozen at every temperature. Anharmonicity, the long free paths of sound waves, any electrons' heat and a film's interfaces are left out.", "known_error": "It usually reads low, and it failed its check on films. For about 55 bulk oxide glasses at room temperature, it gave a median 0.8 of the measured value, and 0.65 to 1.1 for eight in ten. About a quarter of those were measured as diffusivities, which we multiplied by our own heat capacities. For 19 oxide and nitride films the median was 0.8 too, but that range was 0.5 to 1.6, and it predicted the changes between one laboratory's films no better than assuming none. In–Zn and In–Ga–Zn oxides read 0.45 to 0.75, and no oxide of Hf or Zr could be checked. Other temperatures are nearly unchecked, and the cold values can be much lower still, as Si₃N₄'s was at 100 K.", "at_300_k_w_per_m_k": 0.76, "along_x_y_and_z_at_300_k_w_per_m_k": [0.753, 0.798, 0.729], "by_temperature_w_per_m_k": {"100 K": 0.374, "150 K": 0.52, "200 K": 0.628, "250 K": 0.705, "300 K": 0.76, "400 K": 0.828, "500 K": 0.865, "600 K": 0.887}}, "dielectric_response": {"method": "Perturbation theory in r²SCAN+rVV10 by our DFT code, on a shifted 2×2×2 mesh, with the ions' part from the harmonic modes at Γ. One soft mode can dominate that part in a cell.", "known_error": "These weren't themselves checked against measurements. In 356 oxide cells both constants were a median 2% above those of a method in VASP, whose static constant erred by about 25% against measured oxides. That one was 1.6 to 1.8 times too high for five of nine films with much La or Zr, and only 0.4 to 0.6 of the four highest measured constants, those of Nb₂O₅, SrTa₂O₆, LaLuO₃ and a bismuth borate.", "electronic_dielectric_constant": 4.16, "static_dielectric_constant": 21.3, "mean_born_charges_e": {"Al": 2.92, "Hf": 4.79, "La": 4.25, "O": -2.44, "Zr": 4.85}}, "run_times": ["r²SCAN+rVV10 relaxation, perturbation theory with a field and Allen–Feldman sums in our DFT code (102 atoms): 830 s on 16 vCPUs (AMD EPYC)."]}